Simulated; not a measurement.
{"material": "amorphous B₀.₆Hf₀.₄O₁.₀₃N₀.₄₄ on 4H-SiC", "family": "amorphous insulators on GaN and silicon carbide", "design": {"channel": "4H-SiC", "host": "B", "guest": "Hf", "share": 0.4, "nitrogen": 0.3}, "what": "one periodic stack of amorphous B₀.₆Hf₀.₄O₁.₀₃N₀.₄₄ and 4H-SiC(0001), with two interfaces", "formula": "Hf18B27C120H24N23O54Si120", "method": "Quenched from the melt with the learned potential PET-MAD, and partly relaxed in r²SCAN with the channel's inner planes held. The barriers use this stack's line-up, HSE06 edges for the channel, and dielectric-dependent PBE0 edges for the vibrating glass. The channel is two mirrored halves, whose backs are capped with hydrogen and face each other across a gap.", "check_against_measurements": {"summary": "Barriers for holes were compared with 18 photoemission values from three groups, mostly of simple oxides on GaN. A change of insulator within one group's values was 0.63 eV off, against 1.03 eV for predicting no change, but among the metal oxides alone it was hardly better than predicting no change. Barriers for electrons failed the same check (1.6 eV off, no better than no change), and oxynitrides, the interface's own dipole and the other properties are unchecked.", "properties": {"barrier for holes": {"bar": "missed, with an error in a change of 0.63 eV, where 0.5 was allowed and predicting no change gives 1.03", "least_change_taken_as_resolved": "0.65 eV"}}, "failed": {"barrier for electrons": "an error in a change of 1.63 eV, against a bar of 0.50 and 1.60 for predicting no change"}}, "known_limit": "Against 12 measured cases on GaN and SiC, ten of this method's conduction edges were within about 0.8 eV, as often high as low. MgO's was about 3 eV too low, and that of an oxide of Al and Ti 1.5 eV too high. So a change in the barrier for electrons between insulators was no better than predicting none.", "caveats": ["By our own rule, a cell is partly crystallised if its cations' strongest Bragg peak is over half a perfect crystal's. Glassy ones have 0.15 to 0.4 of it, and some lie between.", "The hybrid's gaps of these glasses can miss those of real films by about 2 eV either way. Silica's is 9.9 eV against a measured 8.9 (Afanas'ev and Stesmans, 2000), and MgO's barriers on GaN are 2.3 eV for holes and 0.1 for electrons, against a measured 1.2 and 2.8 (Supardan and colleagues, 2019)."], "quench_ps": 13.8, "partly_crystallised": false, "strongest_bragg_peak_of_the_cations": 0.176, "barriers_ev": {"electrons": 1.737, "holes": 0.809}, "r2scan_gap_at_one_k_point_ev": 2.001, "largest_force_left_ev_angstrom": 0.25, "structure_from_learned_potential": {"lattice_angstrom": [[9.228, 5.328, 0.0], [-9.228, 5.328, 0.0], [0.0, 0.0, 45.338]], "sites_fractional": [["Si", 0.9976, 0.497, 0.6052], ["Si", 0.1639, 0.8294, 0.6035], ["Si", 0.9947, 0.9949, 0.5962], ["Si", 0.1633, 0.3273, 0.6044], ["Si", 0.3314, 0.6637, 0.6058], ["Si", 0.3314, 0.1662, 0.603], ["Si", 0.4947, 0.4977, 0.6039], ["Si", 0.6589, 0.8228, 0.6068], ["Si", 0.495, 0.9978, 0.6045], ["Si", 0.6643, 0.3356, 0.6071], ["Si", 0.8244, 0.6566, 0.6041], ["Si", 0.8334, 0.167, 0.6045], ["C", 0.1653, 0.6633, 0.5909], ["C", 0.3291, 0.9989, 0.5902], ["C", 0.1629, 0.1625, 0.5894], ["C", 0.3275, 0.4959, 0.591], ["C", 0.4979, 0.8301, 0.5912], ["C", 0.4981, 0.3318, 0.5908], ["C", 0.6628, 0.663, 0.5902], ["C", 0.827, 0.9947, 0.5919], ["C", 0.665, 0.1676, 0.5921], ["C", 0.8312, 0.4958, 0.5905], ["C", 0.9938, 0.8271, 0.5911], ["C", 0.0004, 0.3315, 0.5906], ["Si", 0.167, 0.6657, 0.5492], ["Si", 0.3333, 0.9999, 0.5487], ["Si", 0.1667, 0.1668, 0.5476], ["Si", 0.332, 0.4999, 0.5491], ["Si", 0.4994, 0.8322, 0.5495], ["Si", 0.5007, 0.3333, 0.5491], ["Si", 0.6653, 0.6657, 0.5489], ["Si", 0.8309, 0.9988, 0.5485], ["Si", 0.6665, 0.1679, 0.5497], ["Si", 0.8323, 0.4984, 0.5491], ["Si", 0.9987, 0.8313, 0.5481], ["Si", 0.0004, 0.3339, 0.549], ["C", 0.1667, 0.5, 0.5351], ["C", 0.3333, 0.8333, 0.5351], ["C", 0.1667, 1.0, 0.5351], ["C", 0.3333, 0.3333, 0.5351], ["C", 0.5, 0.6667, 0.5351], ["C", 0.5, 0.1667, 0.5351], ["C", 0.6667, 0.5, 0.5351], ["C", 0.8333, 0.8333, 0.5351], ["C", 0.6667, 1.0, 0.5351], ["C", 0.8333, 0.3333, 0.5351], ["C", 0.0, 0.6667, 0.5351], ["C", 0.0, 0.1667, 0.5351], ["Si", 0.1667, 0.5, 0.4934], ["Si", 0.3333, 0.8333, 0.4934], ["Si", 0.1667, 1.0, 0.4934], ["Si", 0.3333, 0.3333, 0.4934], ["Si", 0.5, 0.6667, 0.4934], ["Si", 0.5, 0.1667, 0.4934], ["Si", 0.6667, 0.5, 0.4934], ["Si", 0.8333, 0.8333, 0.4934], ["Si", 0.6667, 1.0, 0.4934], ["Si", 0.8333, 0.3333, 0.4934], ["Si", 0.0, 0.6667, 0.4934], ["Si", 0.0, 0.1667, 0.4934], ["C", 0.1667, 0.6667, 0.4795], ["C", 0.3333, 0.0, 0.4795], ["C", 0.1667, 0.1667, 0.4795], ["C", 0.3333, 0.5, 0.4795], ["C", 0.5, 0.8333, 0.4795], ["C", 0.5, 0.3333, 0.4795], ["C", 0.6667, 0.6667, 0.4795], ["C", 0.8333, 0.0, 0.4795], ["C", 0.6667, 0.1667, 0.4795], ["C", 0.8333, 0.5, 0.4795], ["C", 0.0, 0.8333, 0.4795], ["C", 0.0, 0.3333, 0.4795], ["Si", 0.1667, 0.6667, 0.4378], ["Si", 0.3333, 0.0, 0.4378], ["Si", 0.1667, 0.1667, 0.4378], ["Si", 0.3333, 0.5, 0.4378], ["Si", 0.5, 0.8333, 0.4378], ["Si", 0.5, 0.3333, 0.4378], ["Si", 0.6667, 0.6667, 0.4378], ["Si", 0.8333, 0.0, 0.4378], ["Si", 0.6667, 0.1667, 0.4378], ["Si", 0.8333, 0.5, 0.4378], ["Si", 0.0, 0.8333, 0.4378], ["Si", 0.0, 0.3333, 0.4378], ["C", 1.0, 0.5, 0.4241], ["C", 0.1667, 0.8333, 0.4241], ["C", 0.0, 0.0, 0.4241], ["C", 0.1667, 0.3333, 0.4241], ["C", 0.3333, 0.6667, 0.4241], ["C", 0.3333, 0.1667, 0.4241], ["C", 0.5, 0.5, 0.4241], ["C", 0.6667, 0.8333, 0.4241], ["C", 0.5, 1.0, 0.4241], ["C", 0.6667, 0.3333, 0.4241], ["C", 0.8333, 0.6667, 0.4241], ["C", 0.8333, 0.1667, 0.4241], ["Si", 1.0, 0.5, 0.3823], ["Si", 0.1667, 0.8333, 0.3823], ["Si", 0.0, 0.0, 0.3823], ["Si", 0.1667, 0.3333, 0.3823], ["Si", 0.3333, 0.6667, 0.3823], ["Si", 0.3333, 0.1667, 0.3823], ["Si", 0.5, 0.5, 0.3823], ["Si", 0.6667, 0.8333, 0.3823], ["Si", 0.5, 1.0, 0.3823], ["Si", 0.6667, 0.3333, 0.3823], ["Si", 0.8333, 0.6667, 0.3823], ["Si", 0.8333, 0.1667, 0.3823], ["C", 0.1667, 0.6667, 0.3684], ["C", 0.3333, 0.0, 0.3684], ["C", 0.1667, 0.1667, 0.3684], ["C", 0.3333, 0.5, 0.3684], ["C", 0.5, 0.8333, 0.3684], ["C", 0.5, 0.3333, 0.3684], ["C", 0.6667, 0.6667, 0.3684], ["C", 0.8333, 0.0, 0.3684], ["C", 0.6667, 0.1667, 0.3684], ["C", 0.8333, 0.5, 0.3684], ["C", 0.0, 0.8333, 0.3684], ["C", 0.0, 0.3333, 0.3684], ["H", 0.1667, 0.6667, 0.3448], ["H", 0.3333, 0.0, 0.3448], ["H", 0.1667, 0.1667, 0.3448], ["H", 0.3333, 0.5, 0.3448], ["H", 0.5, 0.8333, 0.3448], ["H", 0.5, 0.3333, 0.3448], ["H", 0.6667, 0.6667, 0.3448], ["H", 0.8333, 0.0, 0.3448], ["H", 0.6667, 0.1667, 0.3448], ["H", 0.8333, 0.5, 0.3448], ["H", 0.0, 0.8333, 0.3448], ["H", 0.0, 0.3333, 0.3448], ["Si", 0.0028, 0.5092, 0.9992], ["Si", 0.1697, 0.8384, 0.0024], ["Si", 0.9997, 0.0052, 0.0005], ["Si", 0.1685, 0.3373, 0.9995], ["Si", 0.3373, 0.6716, 0.0013], ["Si", 0.3322, 0.1684, 0.0007], ["Si", 0.4983, 0.5053, 0.9984], ["Si", 0.6735, 0.8398, 0.0016], ["Si", 0.4965, 0.0037, 0.002], ["Si", 0.6688, 0.3339, 0.9986], ["Si", 0.8291, 0.6634, 0.0004], ["Si", 0.8338, 0.1673, 0.0006], ["C", 0.1698, 0.6712, 0.0143], ["C", 0.3321, 0.0044, 0.0158], ["C", 0.1672, 0.1706, 0.014], ["C", 0.3327, 0.5024, 0.014], ["C", 0.503, 0.8374, 0.0144], ["C", 0.5015, 0.3369, 0.012], ["C", 0.666, 0.6682, 0.0136], ["C", 0.8365, 0.0046, 0.0161], ["C", 0.6673, 0.1689, 0.0133], ["C", 0.8332, 0.5002, 0.014], ["C", 0.9983, 0.834, 0.0124], ["C", 0.0009, 0.3383, 0.012], ["Si", 0.1671, 0.6671, 0.0559], ["Si", 0.3331, 0.0009, 0.0566], ["Si", 0.1666, 0.1676, 0.0557], ["Si", 0.3332, 0.5001, 0.0556], ["Si", 0.5006, 0.8338, 0.0559], ["Si", 0.5006, 0.3343, 0.0548], ["Si", 0.6662, 0.6664, 0.0555], ["Si", 0.834, 0.0008, 0.0566], ["Si", 0.6671, 0.1675, 0.0554], ["Si", 0.8331, 0.4996, 0.0555], ["Si", 0.9992, 0.8333, 0.0553], ["Si", 0.0003, 0.3343, 0.0549], ["C", 0.1667, 0.5, 0.0693], ["C", 0.3333, 0.8333, 0.0693], ["C", 0.1667, 1.0, 0.0693], ["C", 0.3333, 0.3333, 0.0693], ["C", 0.5, 0.6667, 0.0693], ["C", 0.5, 0.1667, 0.0693], ["C", 0.6667, 0.5, 0.0693], ["C", 0.8333, 0.8333, 0.0693], ["C", 0.6667, 1.0, 0.0693], ["C", 0.8333, 0.3333, 0.0693], ["C", 0.0, 0.6667, 0.0693], ["C", 0.0, 0.1667, 0.0693], ["Si", 0.1667, 0.5, 0.1111], ["Si", 0.3333, 0.8333, 0.1111], ["Si", 0.1667, 1.0, 0.1111], ["Si", 0.3333, 0.3333, 0.1111], ["Si", 0.5, 0.6667, 0.1111], ["Si", 0.5, 0.1667, 0.1111], ["Si", 0.6667, 0.5, 0.1111], ["Si", 0.8333, 0.8333, 0.1111], ["Si", 0.6667, 1.0, 0.1111], ["Si", 0.8333, 0.3333, 0.1111], ["Si", 0.0, 0.6667, 0.1111], ["Si", 0.0, 0.1667, 0.1111], ["C", 0.1667, 0.6667, 0.125], ["C", 0.3333, 0.0, 0.125], ["C", 0.1667, 0.1667, 0.125], ["C", 0.3333, 0.5, 0.125], ["C", 0.5, 0.8333, 0.125], ["C", 0.5, 0.3333, 0.125], ["C", 0.6667, 0.6667, 0.125], ["C", 0.8333, 0.0, 0.125], ["C", 0.6667, 0.1667, 0.125], ["C", 0.8333, 0.5, 0.125], ["C", 0.0, 0.8333, 0.125], ["C", 0.0, 0.3333, 0.125], ["Si", 0.1667, 0.6667, 0.1666], ["Si", 0.3333, 0.0, 0.1666], ["Si", 0.1667, 0.1667, 0.1666], ["Si", 0.3333, 0.5, 0.1666], ["Si", 0.5, 0.8333, 0.1666], ["Si", 0.5, 0.3333, 0.1666], ["Si", 0.6667, 0.6667, 0.1666], ["Si", 0.8333, 0.0, 0.1666], ["Si", 0.6667, 0.1667, 0.1666], ["Si", 0.8333, 0.5, 0.1666], ["Si", 0.0, 0.8333, 0.1666], ["Si", 0.0, 0.3333, 0.1666], ["C", 1.0, 0.5, 0.1804], ["C", 0.1667, 0.8333, 0.1804], ["C", 0.0, 0.0, 0.1804], ["C", 0.1667, 0.3333, 0.1804], ["C", 0.3333, 0.6667, 0.1804], ["C", 0.3333, 0.1667, 0.1804], ["C", 0.5, 0.5, 0.1804], ["C", 0.6667, 0.8333, 0.1804], ["C", 0.5, 1.0, 0.1804], ["C", 0.6667, 0.3333, 0.1804], ["C", 0.8333, 0.6667, 0.1804], ["C", 0.8333, 0.1667, 0.1804], ["Si", 1.0, 0.5, 0.2221], ["Si", 0.1667, 0.8333, 0.2221], ["Si", 0.0, 0.0, 0.2221], ["Si", 0.1667, 0.3333, 0.2221], ["Si", 0.3333, 0.6667, 0.2221], ["Si", 0.3333, 0.1667, 0.2221], ["Si", 0.5, 0.5, 0.2221], ["Si", 0.6667, 0.8333, 0.2221], ["Si", 0.5, 1.0, 0.2221], ["Si", 0.6667, 0.3333, 0.2221], ["Si", 0.8333, 0.6667, 0.2221], ["Si", 0.8333, 0.1667, 0.2221], ["C", 0.1667, 0.6667, 0.2361], ["C", 0.3333, 0.0, 0.2361], ["C", 0.1667, 0.1667, 0.2361], ["C", 0.3333, 0.5, 0.2361], ["C", 0.5, 0.8333, 0.2361], ["C", 0.5, 0.3333, 0.2361], ["C", 0.6667, 0.6667, 0.2361], ["C", 0.8333, 0.0, 0.2361], ["C", 0.6667, 0.1667, 0.2361], ["C", 0.8333, 0.5, 0.2361], ["C", 0.0, 0.8333, 0.2361], ["C", 0.0, 0.3333, 0.2361], ["H", 0.1667, 0.6667, 0.2597], ["H", 0.3333, 0.0, 0.2597], ["H", 0.1667, 0.1667, 0.2597], ["H", 0.3333, 0.5, 0.2597], ["H", 0.5, 0.8333, 0.2597], ["H", 0.5, 0.3333, 0.2597], ["H", 0.6667, 0.6667, 0.2597], ["H", 0.8333, 0.0, 0.2597], ["H", 0.6667, 0.1667, 0.2597], ["H", 0.8333, 0.5, 0.2597], ["H", 0.0, 0.8333, 0.2597], ["H", 0.0, 0.3333, 0.2597], ["Hf", 0.1284, 0.1254, 0.8525], ["N", 0.1165, 0.0363, 0.8128], ["N", 0.6676, 0.3636, 0.6459], ["Hf", 0.7735, 0.5477, 0.7249], ["B", 0.1235, 0.9148, 0.8257], ["B", 0.1831, 0.0098, 0.6845], ["Hf", 0.54, 0.8743, 0.9422], ["O", 0.502, 0.8678, 0.6814], ["O", 0.5971, 0.5702, 0.7521], ["N", 0.5984, 0.588, 0.8079], ["Hf", 0.6751, 0.0981, 0.8181], ["N", 0.5391, 0.8477, 0.8104], ["O", 0.3212, 0.8594, 0.9246], ["O", 0.1326, 0.9231, 0.8578], ["Hf", 0.5096, 0.6397, 0.6719], ["N", 0.9818, 0.0219, 0.9624], ["O", 0.5311, 0.1235, 0.728], ["Hf", 0.7514, 0.815, 0.8055], ["O", 0.38, 0.4639, 0.6975], ["N", 0.4697, 0.9963, 0.9649], ["B", 0.5455, 0.6665, 0.7444], ["Hf", 0.4852, 0.2019, 0.764], ["O", 0.4707, 0.3183, 0.7198], ["B", 0.0979, 0.8996, 0.888], ["N", 0.6891, 0.3571, 0.9605], ["O", 0.1618, 0.135, 0.6793], ["B", 0.7545, 0.5066, 0.9503], ["B", 0.3475, 0.326, 0.8849], ["O", 0.1519, 0.3047, 0.817], ["N", 0.7044, 0.8734, 0.9642], ["B", 0.5001, 0.8178, 0.7791], ["O", 0.2714, 0.066, 0.7661], ["O", 0.4799, 0.7099, 0.9094], ["B", 0.7779, 0.7645, 0.8639], ["N", 0.4728, 0.9892, 0.641], ["B", 0.7375, 0.5617, 0.898], ["O", 0.355, 0.6084, 0.8325], ["O", 0.3155, 0.1821, 0.6393], ["O", 0.3175, 0.0275, 0.6855], ["O", 0.7809, 0.2117, 0.7672], ["O", 0.6486, 0.8011, 0.6423], ["Hf", 0.1897, 0.2013, 0.7784], ["Hf", 0.2849, 0.8042, 0.6669], ["O", 0.0445, 0.9716, 0.7335], ["O", 0.3107, 0.1507, 0.9644], ["O", 0.9895, 0.4837, 0.6409], ["O", 0.3351, 0.664, 0.6428], ["B", 0.5448, 0.5055, 0.7817], ["O", 0.5468, 0.1572, 0.8016], ["N", 0.6164, 0.9671, 0.9027], ["O", 0.8232, 0.776, 0.7108], ["N", 0.8356, 0.8775, 0.8467], ["O", 0.1917, 0.85, 0.9653], ["B", 0.2165, 0.2109, 0.6527], ["B", 0.5623, 0.9991, 0.6642], ["O", 0.0614, 0.88, 0.6875], ["B", 0.84, 0.0101, 0.9611], ["O", 0.4829, 0.8169, 0.8613], ["O", 0.1805, 0.5448, 0.9147], ["N", 0.3513, 0.2949, 0.8569], ["B", 0.9811, 0.8442, 0.7147], ["B", 0.7072, 0.5143, 0.6556], ["Hf", 0.5356, 0.2233, 0.6864], ["O", 0.2416, 0.2806, 0.733], ["O", 0.5221, 0.9249, 0.761], ["B", 0.7465, 0.846, 0.7151], ["O", 0.1249, 0.8098, 0.8107], ["B", 0.8135, 0.3518, 0.7585], ["N", 0.659, 0.1227, 0.681], ["B", 0.0118, 0.2682, 0.8318], ["B", 0.3313, 0.9179, 0.9519], ["O", 0.4862, 0.5181, 0.9629], ["B", 0.8684, 0.1456, 0.7727], ["Hf", 0.856, 0.3206, 0.668], ["O", 0.8319, 0.1379, 0.9642], ["O", 0.662, 0.2096, 0.9119], ["Hf", 0.3383, 0.5219, 0.9335], ["N", 0.22, 0.6894, 0.7041], ["O", 0.8504, 0.1743, 0.6397], ["O", 0.7533, 0.3863, 0.6995], ["O", 0.8964, 0.2626, 0.8194], ["N", 0.752, 0.4783, 0.9183], ["N", 0.8048, 0.9976, 0.7163], ["N", 0.9975, 0.3273, 0.7013], ["B", 0.2103, 0.7184, 0.7317], ["O", 0.4855, 0.5022, 0.6394], ["O", 0.1833, 0.3397, 0.9624], ["Hf", 0.1203, 0.6731, 0.9298], ["O", 0.9792, 0.7218, 0.7306], ["O", 0.1199, 0.0315, 0.9], ["O", 0.704, 0.3884, 0.7604], ["O", 0.1518, 0.8173, 0.6386], ["N", 0.5883, 0.7507, 0.7183], ["O", 0.8057, 0.6358, 0.6399], ["Hf", 0.3918, 0.4501, 0.8242], ["B", 0.3654, 0.359, 0.7162], ["N", 0.9402, 0.4587, 0.7444], ["N", 0.7187, 0.6467, 0.8809], ["Hf", 0.0225, 0.1544, 0.7183], ["O", 0.0145, 0.5418, 0.9638], ["O", 0.812, 0.6367, 0.9638], ["N", 0.3146, 0.3396, 0.9121], ["O", 0.3492, 0.6805, 0.9644], ["O", 0.6602, 0.5452, 0.682], ["O", 0.2102, 0.7587, 0.7583], ["O", 0.0498, 0.7741, 0.9022], ["B", 0.528, 0.8282, 0.8889], ["O", 0.1647, 0.2928, 0.6407], ["Hf", 0.6043, 0.9775, 0.7197], ["B", 0.6479, 0.1048, 0.8903], ["B", 0.9865, 0.4027, 0.7236], ["O", 0.0105, 0.2162, 0.8597], ["O", 0.7921, 0.0218, 0.79], ["Hf", 0.1693, 0.1565, 0.9391], ["Hf", 0.0882, 0.8548, 0.7685], ["B", 0.6914, 0.3227, 0.9285], ["N", 0.0062, 0.1942, 0.7612], ["B", 0.4527, 0.7522, 0.834], ["N", 0.4141, 0.3603, 0.7839], ["O", 0.4675, 0.6818, 0.7671], ["O", 0.6578, 0.1301, 0.8611], ["O", 0.8819, 0.7903, 0.7806]]}, "structure_after_r2scan": {"lattice_angstrom": [[9.228, 5.328, 0.0], [-9.228, 5.328, 0.0], [0.0, 0.0, 45.338]], "sites_fractional": [["Si", 0.9991, 0.4965, 0.605], ["Si", 0.1658, 0.8295, 0.6031], ["Si", 0.996, 0.9957, 0.5965], ["Si", 0.1649, 0.3282, 0.6045], ["Si", 0.3317, 0.6668, 0.6059], ["Si", 0.3324, 0.1658, 0.6025], ["Si", 0.4963, 0.5008, 0.6059], ["Si", 0.6591, 0.824, 0.607], ["Si", 0.4969, 0.9988, 0.6045], ["Si", 0.6673, 0.3354, 0.6069], ["Si", 0.8262, 0.6577, 0.6045], ["Si", 0.8366, 0.1661, 0.6044], ["C", 0.1654, 0.6631, 0.5905], ["C", 0.3306, 0.9991, 0.5898], ["C", 0.1639, 0.1632, 0.5891], ["C", 0.3293, 0.4976, 0.5916], ["C", 0.4986, 0.8312, 0.5909], ["C", 0.4994, 0.3339, 0.5915], ["C", 0.664, 0.6636, 0.5907], ["C", 0.8275, 0.9937, 0.5913], ["C", 0.6676, 0.1673, 0.592], ["C", 0.8333, 0.4974, 0.5904], ["C", 0.9954, 0.8279, 0.5911], ["C", 0.0019, 0.3316, 0.5903], ["Si", 0.1671, 0.6655, 0.5492], ["Si", 0.3335, 0.9999, 0.5487], ["Si", 0.1664, 0.1667, 0.5476], ["Si", 0.3324, 0.5002, 0.5496], ["Si", 0.4996, 0.8322, 0.5496], ["Si", 0.501, 0.334, 0.5495], ["Si", 0.6652, 0.6655, 0.5494], ["Si", 0.831, 0.9983, 0.5485], ["Si", 0.6671, 0.1678, 0.5499], ["Si", 0.8327, 0.4987, 0.5493], ["Si", 0.9987, 0.8315, 0.5482], ["Si", 0.0008, 0.334, 0.5491], ["C", 0.1667, 0.5, 0.5351], ["C", 0.3333, 0.8333, 0.5351], ["C", 0.1667, 1.0, 0.5351], ["C", 0.3333, 0.3333, 0.5351], ["C", 0.5, 0.6667, 0.5351], ["C", 0.5, 0.1667, 0.5351], ["C", 0.6667, 0.5, 0.5351], ["C", 0.8333, 0.8333, 0.5351], ["C", 0.6667, 1.0, 0.5351], ["C", 0.8333, 0.3333, 0.5351], ["C", 0.0, 0.6667, 0.5351], ["C", 0.0, 0.1667, 0.5351], ["Si", 0.1667, 0.5, 0.4934], ["Si", 0.3333, 0.8333, 0.4934], ["Si", 0.1667, 1.0, 0.4934], ["Si", 0.3333, 0.3333, 0.4934], ["Si", 0.5, 0.6667, 0.4934], ["Si", 0.5, 0.1667, 0.4934], ["Si", 0.6667, 0.5, 0.4934], ["Si", 0.8333, 0.8333, 0.4934], ["Si", 0.6667, 1.0, 0.4934], ["Si", 0.8333, 0.3333, 0.4934], ["Si", 0.0, 0.6667, 0.4934], ["Si", 0.0, 0.1667, 0.4934], ["C", 0.1667, 0.6667, 0.4795], ["C", 0.3333, 0.0, 0.4795], ["C", 0.1667, 0.1667, 0.4795], ["C", 0.3333, 0.5, 0.4795], ["C", 0.5, 0.8333, 0.4795], ["C", 0.5, 0.3333, 0.4795], ["C", 0.6667, 0.6667, 0.4795], ["C", 0.8333, 0.0, 0.4795], ["C", 0.6667, 0.1667, 0.4795], ["C", 0.8333, 0.5, 0.4795], ["C", 0.0, 0.8333, 0.4795], ["C", 0.0, 0.3333, 0.4795], ["Si", 0.1667, 0.6667, 0.4378], ["Si", 0.3333, 0.0, 0.4378], ["Si", 0.1667, 0.1667, 0.4378], ["Si", 0.3333, 0.5, 0.4378], ["Si", 0.5, 0.8333, 0.4378], ["Si", 0.5, 0.3333, 0.4378], ["Si", 0.6667, 0.6667, 0.4378], ["Si", 0.8333, 0.0, 0.4378], ["Si", 0.6667, 0.1667, 0.4378], ["Si", 0.8333, 0.5, 0.4378], ["Si", 0.0, 0.8333, 0.4378], ["Si", 0.0, 0.3333, 0.4378], ["C", 1.0, 0.5, 0.4241], ["C", 0.1667, 0.8333, 0.4241], ["C", 0.0, 0.0, 0.4241], ["C", 0.1667, 0.3333, 0.4241], ["C", 0.3333, 0.6667, 0.4241], ["C", 0.3333, 0.1667, 0.4241], ["C", 0.5, 0.5, 0.4241], ["C", 0.6667, 0.8333, 0.4241], ["C", 0.5, 1.0, 0.4241], ["C", 0.6667, 0.3333, 0.4241], ["C", 0.8333, 0.6667, 0.4241], ["C", 0.8333, 0.1667, 0.4241], ["Si", 1.0, 0.5, 0.3823], ["Si", 0.1667, 0.8333, 0.3823], ["Si", 0.0, 0.0, 0.3823], ["Si", 0.1667, 0.3333, 0.3823], ["Si", 0.3333, 0.6667, 0.3823], ["Si", 0.3333, 0.1667, 0.3823], ["Si", 0.5, 0.5, 0.3823], ["Si", 0.6667, 0.8333, 0.3823], ["Si", 0.5, 1.0, 0.3823], ["Si", 0.6667, 0.3333, 0.3823], ["Si", 0.8333, 0.6667, 0.3823], ["Si", 0.8333, 0.1667, 0.3823], ["C", 0.1667, 0.6667, 0.3684], ["C", 0.3333, 0.0, 0.3684], ["C", 0.1667, 0.1667, 0.3684], ["C", 0.3333, 0.5, 0.3684], ["C", 0.5, 0.8333, 0.3684], ["C", 0.5, 0.3333, 0.3684], ["C", 0.6667, 0.6667, 0.3684], ["C", 0.8333, 0.0, 0.3684], ["C", 0.6667, 0.1667, 0.3684], ["C", 0.8333, 0.5, 0.3684], ["C", 0.0, 0.8333, 0.3684], ["C", 0.0, 0.3333, 0.3684], ["H", 0.1667, 0.6667, 0.3448], ["H", 0.3333, 0.0, 0.3448], ["H", 0.1667, 0.1667, 0.3448], ["H", 0.3333, 0.5, 0.3448], ["H", 0.5, 0.8333, 0.3448], ["H", 0.5, 0.3333, 0.3448], ["H", 0.6667, 0.6667, 0.3448], ["H", 0.8333, 0.0, 0.3448], ["H", 0.6667, 0.1667, 0.3448], ["H", 0.8333, 0.5, 0.3448], ["H", 0.0, 0.8333, 0.3448], ["H", 0.0, 0.3333, 0.3448], ["Si", 0.0039, 0.5074, 0.9995], ["Si", 0.1692, 0.8363, 0.0019], ["Si", 0.0005, 0.0042, 0.9999], ["Si", 0.1694, 0.3359, 0.999], ["Si", 0.3372, 0.669, 0.0012], ["Si", 0.3321, 0.1666, 0.0004], ["Si", 0.4995, 0.5045, 0.9981], ["Si", 0.6741, 0.8396, 0.0012], ["Si", 0.4958, 0.002, 0.0013], ["Si", 0.6702, 0.3343, 0.9982], ["Si", 0.831, 0.6636, 0.0003], ["Si", 0.8347, 0.167, 0.0003], ["C", 0.1704, 0.6702, 0.0143], ["C", 0.3317, 0.0028, 0.0156], ["C", 0.1677, 0.1695, 0.0139], ["C", 0.3333, 0.5008, 0.014], ["C", 0.5029, 0.8361, 0.0142], ["C", 0.502, 0.3356, 0.0116], ["C", 0.6673, 0.6679, 0.0134], ["C", 0.8374, 0.0043, 0.016], ["C", 0.6674, 0.168, 0.0129], ["C", 0.8343, 0.5001, 0.0141], ["C", 0.9992, 0.8337, 0.0125], ["C", 0.0018, 0.3371, 0.0121], ["Si", 0.1673, 0.667, 0.0558], ["Si", 0.3329, 0.0005, 0.0563], ["Si", 0.1665, 0.1672, 0.0554], ["Si", 0.3331, 0.4997, 0.0554], ["Si", 0.5007, 0.8336, 0.0557], ["Si", 0.5005, 0.334, 0.0546], ["Si", 0.6664, 0.6664, 0.0553], ["Si", 0.8342, 0.0008, 0.0563], ["Si", 0.667, 0.1672, 0.0551], ["Si", 0.8331, 0.4995, 0.0554], ["Si", 0.9995, 0.8334, 0.0552], ["Si", 0.0005, 0.3339, 0.0549], ["C", 0.1667, 0.5, 0.0693], ["C", 0.3333, 0.8333, 0.0693], ["C", 0.1667, 1.0, 0.0693], ["C", 0.3333, 0.3333, 0.0693], ["C", 0.5, 0.6667, 0.0693], ["C", 0.5, 0.1667, 0.0693], ["C", 0.6667, 0.5, 0.0693], ["C", 0.8333, 0.8333, 0.0693], ["C", 0.6667, 1.0, 0.0693], ["C", 0.8333, 0.3333, 0.0693], ["C", 0.0, 0.6667, 0.0693], ["C", 0.0, 0.1667, 0.0693], ["Si", 0.1667, 0.5, 0.1111], ["Si", 0.3333, 0.8333, 0.1111], ["Si", 0.1667, 1.0, 0.1111], ["Si", 0.3333, 0.3333, 0.1111], ["Si", 0.5, 0.6667, 0.1111], ["Si", 0.5, 0.1667, 0.1111], ["Si", 0.6667, 0.5, 0.1111], ["Si", 0.8333, 0.8333, 0.1111], ["Si", 0.6667, 1.0, 0.1111], ["Si", 0.8333, 0.3333, 0.1111], ["Si", 0.0, 0.6667, 0.1111], ["Si", 0.0, 0.1667, 0.1111], ["C", 0.1667, 0.6667, 0.125], ["C", 0.3333, 0.0, 0.125], ["C", 0.1667, 0.1667, 0.125], ["C", 0.3333, 0.5, 0.125], ["C", 0.5, 0.8333, 0.125], ["C", 0.5, 0.3333, 0.125], ["C", 0.6667, 0.6667, 0.125], ["C", 0.8333, 0.0, 0.125], ["C", 0.6667, 0.1667, 0.125], ["C", 0.8333, 0.5, 0.125], ["C", 0.0, 0.8333, 0.125], ["C", 0.0, 0.3333, 0.125], ["Si", 0.1667, 0.6667, 0.1666], ["Si", 0.3333, 0.0, 0.1666], ["Si", 0.1667, 0.1667, 0.1666], ["Si", 0.3333, 0.5, 0.1666], ["Si", 0.5, 0.8333, 0.1666], ["Si", 0.5, 0.3333, 0.1666], ["Si", 0.6667, 0.6667, 0.1666], ["Si", 0.8333, 0.0, 0.1666], ["Si", 0.6667, 0.1667, 0.1666], ["Si", 0.8333, 0.5, 0.1666], ["Si", 0.0, 0.8333, 0.1666], ["Si", 0.0, 0.3333, 0.1666], ["C", 1.0, 0.5, 0.1804], ["C", 0.1667, 0.8333, 0.1804], ["C", 0.0, 0.0, 0.1804], ["C", 0.1667, 0.3333, 0.1804], ["C", 0.3333, 0.6667, 0.1804], ["C", 0.3333, 0.1667, 0.1804], ["C", 0.5, 0.5, 0.1804], ["C", 0.6667, 0.8333, 0.1804], ["C", 0.5, 1.0, 0.1804], ["C", 0.6667, 0.3333, 0.1804], ["C", 0.8333, 0.6667, 0.1804], ["C", 0.8333, 0.1667, 0.1804], ["Si", 1.0, 0.5, 0.2221], ["Si", 0.1667, 0.8333, 0.2221], ["Si", 0.0, 0.0, 0.2221], ["Si", 0.1667, 0.3333, 0.2221], ["Si", 0.3333, 0.6667, 0.2221], ["Si", 0.3333, 0.1667, 0.2221], ["Si", 0.5, 0.5, 0.2221], ["Si", 0.6667, 0.8333, 0.2221], ["Si", 0.5, 1.0, 0.2221], ["Si", 0.6667, 0.3333, 0.2221], ["Si", 0.8333, 0.6667, 0.2221], ["Si", 0.8333, 0.1667, 0.2221], ["C", 0.1667, 0.6667, 0.2361], ["C", 0.3333, 0.0, 0.2361], ["C", 0.1667, 0.1667, 0.2361], ["C", 0.3333, 0.5, 0.2361], ["C", 0.5, 0.8333, 0.2361], ["C", 0.5, 0.3333, 0.2361], ["C", 0.6667, 0.6667, 0.2361], ["C", 0.8333, 0.0, 0.2361], ["C", 0.6667, 0.1667, 0.2361], ["C", 0.8333, 0.5, 0.2361], ["C", 0.0, 0.8333, 0.2361], ["C", 0.0, 0.3333, 0.2361], ["H", 0.1667, 0.6667, 0.2597], ["H", 0.3333, 0.0, 0.2597], ["H", 0.1667, 0.1667, 0.2597], ["H", 0.3333, 0.5, 0.2597], ["H", 0.5, 0.8333, 0.2597], ["H", 0.5, 0.3333, 0.2597], ["H", 0.6667, 0.6667, 0.2597], ["H", 0.8333, 0.0, 0.2597], ["H", 0.6667, 0.1667, 0.2597], ["H", 0.8333, 0.5, 0.2597], ["H", 0.0, 0.8333, 0.2597], ["H", 0.0, 0.3333, 0.2597], ["Hf", 0.1815, 0.1401, 0.8543], ["N", 0.1663, 0.0541, 0.8141], ["N", 0.6759, 0.3647, 0.6448], ["Hf", 0.8096, 0.5572, 0.7249], ["B", 0.1734, 0.9305, 0.8253], ["B", 0.2221, 0.0367, 0.6865], ["Hf", 0.5345, 0.8672, 0.9422], ["O", 0.5118, 0.8836, 0.682], ["O", 0.6407, 0.5924, 0.7512], ["N", 0.641, 0.6103, 0.8069], ["Hf", 0.7078, 0.1103, 0.8191], ["N", 0.5741, 0.8635, 0.8093], ["O", 0.3168, 0.8461, 0.9246], ["O", 0.184, 0.9356, 0.8578], ["Hf", 0.4871, 0.6563, 0.6718], ["N", 0.9834, 0.0221, 0.9618], ["O", 0.5791, 0.1483, 0.7291], ["Hf", 0.8004, 0.8327, 0.8063], ["O", 0.411, 0.4798, 0.6994], ["N", 0.4649, 0.9907, 0.9644], ["B", 0.5854, 0.6851, 0.7424], ["Hf", 0.5255, 0.2197, 0.7645], ["O", 0.5056, 0.3387, 0.7233], ["B", 0.1234, 0.9012, 0.8863], ["N", 0.7001, 0.3617, 0.96], ["O", 0.1794, 0.144, 0.6804], ["B", 0.7821, 0.5122, 0.9506], ["B", 0.3799, 0.3386, 0.8868], ["O", 0.1919, 0.3135, 0.8205], ["N", 0.7048, 0.8768, 0.9641], ["B", 0.5458, 0.8362, 0.7779], ["O", 0.3093, 0.0853, 0.7656], ["O", 0.4882, 0.7061, 0.9091], ["B", 0.8125, 0.7452, 0.8626], ["N", 0.4762, 0.9919, 0.6408], ["B", 0.7809, 0.5563, 0.8969], ["O", 0.3935, 0.6202, 0.8307], ["O", 0.3122, 0.1767, 0.6383], ["O", 0.3603, 0.0666, 0.6868], ["O", 0.8262, 0.2356, 0.7731], ["O", 0.6456, 0.8061, 0.6425], ["Hf", 0.2292, 0.2199, 0.7805], ["Hf", 0.2939, 0.8335, 0.669], ["O", 0.0772, 0.98, 0.7322], ["O", 0.3089, 0.1468, 0.9643], ["O", 0.9955, 0.4806, 0.6406], ["O", 0.3351, 0.6741, 0.6427], ["B", 0.5849, 0.5283, 0.7809], ["O", 0.5788, 0.168, 0.8025], ["N", 0.6212, 0.9657, 0.9039], ["O", 0.8618, 0.7866, 0.7067], ["N", 0.8798, 0.866, 0.8478], ["O", 0.1864, 0.8438, 0.9648], ["B", 0.2229, 0.2134, 0.6527], ["B", 0.5729, 0.0127, 0.6636], ["O", 0.1184, 0.8923, 0.6885], ["B", 0.8422, 0.0113, 0.9608], ["O", 0.5476, 0.8201, 0.86], ["O", 0.1816, 0.5399, 0.9145], ["N", 0.4032, 0.3153, 0.8592], ["B", 0.0161, 0.8517, 0.7141], ["B", 0.7248, 0.512, 0.6558], ["Hf", 0.5818, 0.2637, 0.6887], ["O", 0.273, 0.2937, 0.7342], ["O", 0.583, 0.9491, 0.7601], ["B", 0.7816, 0.8556, 0.7105], ["O", 0.1761, 0.8287, 0.8093], ["B", 0.8575, 0.3712, 0.7616], ["N", 0.6782, 0.1356, 0.6789], ["B", 0.0507, 0.2742, 0.836], ["B", 0.3262, 0.9094, 0.9514], ["O", 0.4898, 0.5188, 0.9628], ["B", 0.9112, 0.1656, 0.7773], ["Hf", 0.8868, 0.3165, 0.6692], ["O", 0.8366, 0.1405, 0.9641], ["O", 0.68, 0.2127, 0.9125], ["Hf", 0.3406, 0.5182, 0.9333], ["N", 0.2602, 0.6861, 0.7017], ["O", 0.8646, 0.1693, 0.6391], ["O", 0.8014, 0.3929, 0.7011], ["O", 0.9363, 0.2729, 0.8244], ["N", 0.8091, 0.4882, 0.9193], ["N", 0.8409, 0.0084, 0.7119], ["N", 0.0326, 0.3357, 0.7023], ["B", 0.256, 0.7292, 0.7285], ["O", 0.4878, 0.5148, 0.6414], ["O", 0.1856, 0.3376, 0.9621], ["Hf", 0.1113, 0.6607, 0.9285], ["O", 0.013, 0.7312, 0.7302], ["O", 0.1434, 0.0303, 0.8996], ["O", 0.7459, 0.4067, 0.7616], ["O", 0.1582, 0.8179, 0.6382], ["N", 0.6233, 0.7654, 0.7154], ["O", 0.8114, 0.6394, 0.6404], ["Hf", 0.4426, 0.4685, 0.8255], ["B", 0.3983, 0.3769, 0.7185], ["N", 0.9839, 0.4702, 0.7465], ["N", 0.7422, 0.62, 0.8779], ["Hf", 0.0531, 0.1642, 0.7205], ["O", 0.015, 0.535, 0.9641], ["O", 0.8235, 0.6409, 0.9636], ["N", 0.3219, 0.3371, 0.9125], ["O", 0.3482, 0.6741, 0.9645], ["O", 0.6867, 0.5202, 0.6845], ["O", 0.2617, 0.7867, 0.7538], ["O", 0.058, 0.7703, 0.8989], ["B", 0.553, 0.8272, 0.8892], ["O", 0.1699, 0.295, 0.6409], ["Hf", 0.6424, 0.9945, 0.7176], ["B", 0.6623, 0.1053, 0.8912], ["B", 0.0236, 0.4113, 0.7251], ["O", 0.0505, 0.2151, 0.8631], ["O", 0.8365, 0.0406, 0.7943], ["Hf", 0.172, 0.1538, 0.9381], ["Hf", 0.1349, 0.8723, 0.7676], ["B", 0.7195, 0.3269, 0.9294], ["N", 0.0422, 0.2054, 0.7635], ["B", 0.4976, 0.7619, 0.8324], ["N", 0.4542, 0.3825, 0.7842], ["O", 0.5075, 0.7003, 0.7651], ["O", 0.6783, 0.1325, 0.8622], ["O", 0.9308, 0.8112, 0.7811]]}, "definitions": "The barrier for holes is the channel's valence edge less the insulator's, and that for electrons is the insulator's conduction edge less the channel's. By our own rule, the glass's valence edge passes over one filled level for every 20 anions, which in oxides usually puts it 0.2 to 0.7 eV under the highest, and with nitrogen can put it further. Its conduction edge passes over up to as many empty levels that are spread over fewer than ten atoms.", "run_times": ["r²SCAN and HSE06 on the channel's crystal (8 atoms): 8 s on 16 vCPUs (Intel Xeon).", "melt, quench and vibrations of the glass with PET-MAD, 6 runs (124 atoms): 1,481 to 2,968 s each on 4 vCPUs (AMD EPYC, Intel Xeon).", "r²SCAN relaxation of the glass in the DFT code, 6 runs (124 atoms): 357 to 1,011 s each on 16 vCPUs (Intel Xeon).", "levels of the glass in the DFT code, once with HSE06 and twice with dielectric-dependent PBE0, 6 runs (124 atoms): 617 to 1,499 s each on 16 vCPUs (Intel Xeon).", "melt and quench of the insulator on the channel with PET-MAD, 10 runs (290 atoms): 651 to 3,764 s each on 16 vCPUs (AMD EPYC, Intel Xeon).", "r²SCAN relaxation of the stack in the DFT code, 10 runs (386 atoms): 271 to 754 s each on 16 vCPUs (Intel Xeon)."]}